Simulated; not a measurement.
{"property": "formation energy and charge levels of a defect in a 2D semiconductor or insulator", "host": "monolayer TiS₃ (ZrSe₃ type)", "formula": "TiS3", "defect": "F on an inner site of S", "symbol": "F_S(inner)", "series": ["Atoms on an inner site of S, in monolayer TiS₃, with what is put in changing", "Monolayers with F on the site of an anion, with the host changing"], "method": "Plane-wave PAW DFT in our DFT code, on a free-standing monolayer that repeats only in its plane, with no symmetry and no vibrations. r²SCAN+rVV10 made 53 rough relaxations in a cell of 64 sites at one k-point, from different sites, remade bonds, random moves and net spins, and from the lowest neutral shapes among 120 relaxations in a learned potential. The search had no starts from the learned potential PET-MAD. In 3,051 other cases its starts gave a neutral form over 0.1 eV (4% of a typical gap) below the other first starts' in 1.0%, and such a form of another defect in 2.4%. That test covered only neutral states. r²SCAN+rVV10 relaxed the lowest few at each charge in the main cell of 192 sites at Γ, and HSE06, which has no dispersion here, relaxed the lowest few of those, and each charge's shape at the next. r²SCAN+rVV10 also tried HSE06's lowest. rev-vdW-DF2 relaxed only r²SCAN+rVV10's lowest, or failing that HSE06's. Each of these three functionals has its own lattice, which is held. Forces were brought under 0.025 eV/Å. The charges from −2 to +2 were tried. The screened hybrid is a single point on HSE06's structure. It is r²SCAN with a share of exact exchange that follows the sheet's calculated screening, from 8% at short range to 100% at long range. Spin–orbit coupling is only in the values that name it, which are single points with any moment along the normal. Each listed charge's lowest state in the main cell was tested by our DFT code's search for lower electronic states. A charged cell is corrected to a lone defect by our own form of the dielectric-slab correction (after Komsa and others, Phys. Rev. X 4, 031044), with r²SCAN+rVV10's static polarisabilities and the far atoms' potentials. The large cell has 320 sites.", "lab_check_and_known_error": "This kind missed its lab check for levels, sites and ionisation energies, and passed it for the type of doping. The levels were measured by tunnelling in Mo and W dichalcogenides on substrates, while these sheets are free, and are themselves uncertain by 0.1 to 0.35 eV. With spin–orbit shifts added, HSE06's one-electron levels missed 21 measured depths by 0.30 eV on average (14% of the gap, against a mark of 10%), mostly by being shallower, and ordered 87% of clearly different pairs rightly. Its charge transition levels missed 12 by 0.29 eV (15%), the screened hybrid's by 0.27 (14%), and both ordered only 55% rightly. HSE06 had the measured type of doping in 24 of 26 cases, and the site, shape or spin in 10 of 14, some of them measured on thicker crystals, and two hosts' ionisation energies missed by 3% on average. Before doubtful measurements were set aside those were 25 of 29, 10 of 15 and, for three hosts, 6%. No formation energy was checked against a measurement. In r²SCAN+rVV10, and mostly in Mo and W dichalcogenides, a cell about twice as large moved formation energies and levels by 0.02 eV on average (under 1% of the mean energy or gap), though a shallow carrier's can move by 0.2. In that functional VASP repeated 49 formation energies to 0.02 eV on average (0.7% of their mean size), and 99 levels to under 0.01 eV (0.3% of the gap). In 59 cases from across this kind, a search with three times the starts found an HSE06 state that was over 0.1 eV lower (4% of a typical gap) at 10 of 195 charges, by up to 0.85 eV, though at none in a Mo or W dichalcogenide.", "definitions": "A defect counts as named while its guests stay near their sites and no other atom leaves its own by most of a bond. Other defects of the same atoms, such as swaps, weren't searched in full. Charge transition levels are thermodynamic, between the lowest shapes and spins found at each charge, and include the weakly screened energy of charging a sheet in vacuum. Of the band gaps, only the screened hybrid's and G₀W₀'s have that energy too, so a level just beyond another method's edge (a negative depth) can be inside a free sheet's gap. The screened hybrid's depths can be a few tenths of an eV too large, as its gap is mostly wider than G₀W₀'s and lacks spin–orbit coupling. A substrate or a dielectric would narrow the gap, and make donors and acceptors shallower. A carrier spreads over the cell if its mean weight on the outer half of the atoms is over 60% of that on all. A charge that is only such a carrier isn't counted, and a method that doesn't hold a charge has no value for its levels. A defect that is positive at mid-gap acts as a donor, and one that is negative as an acceptor, while a neutral one may still be a deep trap. There two charges are given where a level lies within 0.1 eV, and a neutral defect's spread carrier counts as given up. The screening length is 2π times the in-plane polarisability. One-electron levels are Kohn–Sham eigenvalues above that method's valence band, aligned by the far atoms with no charge correction. They're among the ten bands on either side of the last filled one, less those that spread over the cell. Without spin or spin–orbit coupling each holds two electrons. HSE06's solid reservoirs have r²SCAN+rVV10's cells, which are scaled to its own minimum unless they hold layers, chains or molecules. In a limit that is rich in one of the host's elements, the monolayer sets the other's, and no further compound is considered. A method in which the monolayer is unstable against its elements has no such limits. Heights count from the bent sheet, and nearest atoms are in Å from the defect's middle, with z along the normal. Moments are Hirshfeld's. A small v is a vacancy.", "notes": ["At the charge +2, r²SCAN+rVV10 didn't hold a further hole at the defect.", "At the charge -1, r²SCAN+rVV10 didn't hold a further electron at the defect.", "At the charge -2, r²SCAN+rVV10 didn't hold a further electron at the defect."], "host_values": {"lattice_constants_Å": {"HSE06": [3.395, 5.007], "r²SCAN+rVV10": [3.401, 5.007], "rev-vdW-DF2": [3.396, 4.993]}, "bonds_in_HSE06_Å": {"S–S": [2.03], "Ti–S": [2.44, 2.47, 2.66]}, "band_gap_eV": {"HSE06": 1.09, "screened hybrid": 1.51, "r²SCAN+rVV10": 0.52, "rev-vdW-DF2": 0.3, "r²SCAN+rVV10 with spin–orbit coupling": 0.52, "G₀W₀ from r²SCAN, on HSE06's structure": 1.37}, "valence_band_from_the_vacuum_eV": {"HSE06": -5.76, "screened hybrid": -6.03, "r²SCAN+rVV10": -5.59, "rev-vdW-DF2": -5.58, "r²SCAN+rVV10 with spin–orbit coupling": -5.59}, "static_screening_length_in_r²SCAN+rVV10_Å": 69.6, "formation_energy_eV_per_formula_unit": {"HSE06": -4.48, "r²SCAN+rVV10": -4.47, "rev-vdW-DF2": -4.16}}, "formation_energy_when_neutral_eV": {"caution": "Some of these results are doubtful; see the notes after them.", "from F₂ gas and α-S": {"HSE06": -2.16, "r²SCAN+rVV10": -2.55, "rev-vdW-DF2": -2.4, "r²SCAN+rVV10 in the large cell": -2.53}, "on the two limits": "They are lower bounds, since a guest's own compounds with the host's elements may form first, which can raise them by several eV.", "Ti-rich, with F from F₂ gas": {"HSE06": -3.66, "r²SCAN+rVV10": -4.04, "rev-vdW-DF2": -3.78}, "S-rich, with F from F₂ gas": {"HSE06": -2.16, "r²SCAN+rVV10": -2.55, "rev-vdW-DF2": -2.4}, "notes_on_the_results": {"caution": ["A carrier spreads over the cell, so this value depends on the cell's size. In r²SCAN+rVV10 it moves by +0.27 eV from Γ to the zone's boundary."]}}, "charge_with_the_Fermi_level_at_mid_gap": {"HSE06": "+1", "screened hybrid": "+1", "r²SCAN+rVV10": "+1", "rev-vdW-DF2": "+1"}, "charges_stable_within_the_gap": {"HSE06": [1, 0], "screened hybrid": [1, 0]}, "charge_transition_levels": [{"transition": "(+1/0)", "caution": "Some of these results are doubtful; see the notes after them.", "from_the_vacuum_eV": {"HSE06": -4.99, "screened hybrid": -5.14, "r²SCAN+rVV10": -5.35, "rev-vdW-DF2": -5.55, "r²SCAN+rVV10 with spin–orbit coupling": -5.35, "r²SCAN+rVV10 in the large cell": -5.33}, "above_the_valence_band_eV": {"HSE06": 0.77, "screened hybrid": 0.88, "r²SCAN+rVV10": 0.24, "rev-vdW-DF2": 0.02, "r²SCAN+rVV10 with spin–orbit coupling": 0.24, "r²SCAN+rVV10 in the large cell": 0.25}, "below_the_conduction_band_eV": {"HSE06": 0.32, "screened hybrid": 0.62, "r²SCAN+rVV10": 0.28, "rev-vdW-DF2": 0.27, "r²SCAN+rVV10 with spin–orbit coupling": 0.28, "r²SCAN+rVV10 in the large cell": 0.27}, "notes_on_the_results": {"caution": ["A carrier spreads over the cell, so this is a shallow, band-like level whose depth is mostly set by the cell's size, above all in the screened hybrid. In r²SCAN+rVV10 it moves by +0.23 eV from Γ to the zone's boundary."]}}], "agreement_of_the_methods": "HSE06, r²SCAN+rVV10 and rev-vdW-DF2 agree on the sign of the formation energy from the elements, and span 0.39 eV, or 15% of the largest. HSE06, screened hybrid, r²SCAN+rVV10 and rev-vdW-DF2 agree on its charge at mid-gap. From the vacuum, the 4 functionals' (+1/0) levels span 0.56 eV, or 51% of HSE06's gap.", "states": [{"charge": 1, "method": "HSE06", "net_spin_μB": 0, "structure": "One F lies 0.52 Å inwards from a site of S, with 2 Ti at 2.05 Å. From it, that site's other neighbours are 2 Ti at 3.08 Å.", "Bader_charges_e": ["F -0.80"], "one_electron_levels_in_the_gap_eV": {"HSE06": [], "r²SCAN+rVV10 with spin–orbit coupling": []}, "charge_correction_eV": 0.69, "nearest_atoms": ["F 0.00 0.00 -0.09", "Ti 1.66 0.00 -1.30", "Ti -1.66 0.00 -1.30", "Ti 0.00 2.73 1.33", "Ti 0.00 -2.73 1.33", "S 0.00 -1.01 -2.85", "S 0.00 1.01 -2.85", "S 1.66 -2.52 -0.41", "S 1.66 2.51 -0.41", "S -1.66 -2.52 -0.41", "S -1.66 2.52 -0.41", "S 1.63 -1.52 2.74", "S -1.63 1.52 2.73", "S 1.63 1.52 2.74", "S -1.63 -1.52 2.74", "S 3.33 0.00 0.45", "S -3.33 0.00 0.45"]}, {"charge": 0, "method": "HSE06", "net_spin_μB": 1, "structure": "One F lies 0.52 Å inwards from a site of S, with 2 Ti at 2.05 Å. From it, that site's other neighbours are 2 Ti at 3.08 Å.", "Bader_charges_e": ["F -0.80"], "electrons_spread_over_the_cell": 1, "one_electron_levels_in_the_gap_eV": {"HSE06": [], "r²SCAN+rVV10 with spin–orbit coupling": []}, "nearest_atoms": ["F 0.00 0.00 -0.09", "Ti 1.66 0.00 -1.30", "Ti -1.66 0.00 -1.30", "Ti 0.00 -2.73 1.33", "Ti 0.00 2.73 1.33", "S 0.00 -1.01 -2.85", "S 0.00 1.01 -2.85", "S 1.67 2.51 -0.41", "S -1.66 2.51 -0.41", "S 1.67 -2.52 -0.41", "S -1.66 -2.52 -0.41", "S 1.63 -1.52 2.74", "S -1.63 -1.52 2.74", "S -1.63 1.52 2.74", "S 1.63 1.52 2.74", "S 3.33 0.00 0.44", "S -3.33 0.00 0.44"]}], "run_times": ["r²SCAN+rVV10 single point in our DFT code (64 atoms): 19 s on 4 vCPUs (AMD EPYC).", "r²SCAN+rVV10 rough relaxations of the search, up to eight in turn, in our DFT code, 13 runs (64 atoms): 69 to 1,800 s each on 4 vCPUs (AMD EPYC 9755).", "relaxations with a learned potential, and not DFT (64 atoms): 9 s on one shared H100.", "r²SCAN+rVV10 single point in our DFT code, 3 runs (192 atoms): 86 to 155 s each on 16 vCPUs (AMD EPYC, AMD EPYC 9755, AMD EPYC 9R45).", "r²SCAN+rVV10 relaxation in our DFT code, 4 runs (192 atoms): 240 to 464 s each on 16 vCPUs (AMD EPYC 9755, Intel Xeon 6975P-C).", "HSE06 single point in our DFT code (192 atoms): 16 s on one H200.", "HSE06 relaxation in our DFT code, 2 runs (192 atoms): 19 to 32 s each on one H100.", "r²SCAN+rVV10 relaxation in our DFT code, in which at least one calculation stopped for want of memory (192 atoms): 383 s on 16 vCPUs (AMD EPYC 9755).", "r²SCAN+rVV10 relaxation in our DFT code, 3 runs (192 to 320 atoms): 20 to 29 s each on one H100.", "HSE06 search for a lower electronic state in our DFT code, 2 runs (192 atoms): 66 to 90 s each on one H100.", "r²SCAN+rVV10 search for a lower electronic state in our DFT code, in which at least one calculation stopped for want of memory (192 atoms): 591 s on 16 vCPUs (AMD EPYC 9755).", "r²SCAN+rVV10 search for a lower electronic state in our DFT code (192 atoms): 31 s on one H100.", "screened hybrid single point in our DFT code (192 atoms): 53 s on one H100.", "screened hybrid single point with a search for a lower electronic state in our DFT code, 2 runs (192 atoms): 72 to 184 s each on one H100.", "rev-vdW-DF2 single point in our DFT code (192 atoms): 164 s on 16 vCPUs (AMD EPYC 9755).", "rev-vdW-DF2 relaxation with a search for a lower electronic state in our DFT code, 2 runs (192 atoms): 280 to 894 s each on 16 vCPUs (AMD EPYC 9755).", "r²SCAN+rVV10 spin–orbit single point in our DFT code (192 atoms): 19 s on one H100.", "r²SCAN+rVV10 spin–orbit single point with a search for a lower electronic state in our DFT code, 2 runs (192 atoms): 31 to 61 s each on one H100.", "r²SCAN+rVV10 single point in our DFT code, 2 runs (192 to 320 atoms): 18 to 25 s each on one H100.", "r²SCAN+rVV10 search for a lower electronic state in our DFT code (192 atoms): 851 s on 16 vCPUs (AMD EPYC 9755).", "r²SCAN+rVV10 single point in our DFT code, in which at least one calculation stopped for want of memory (192 atoms): 284 s on 16 vCPUs (AMD EPYC 9755)."]}